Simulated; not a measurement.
{"series": "CCHCH2CHCCH2CH2CHO*, on the clean faces of conductors", "what_changes": "the face", "about": "These values are gathered from the members' own records, and the series may have further members that aren't given here. A pair of members is compared in the methods that have both. The methods disagree on it if two put it in opposite orders, each by more than any stated margin, and it's otherwise too close to tell if one is within that margin. Signs are counted likewise. A percentage is null where the mean size is within the margin. Agreement between methods doesn't show that they're right.", "quantities": [{"quantity": "the energy of 8 CH4(g) + H2O(g) → CCHCH2CHCCH2CH2CHO* + 12.5 H2(g), in eV", "methods_and_checks": ["Plane-wave PAW DFT. rev-vdW-DF2 made the structures and vibrations, from starts that learned potentials proposed, and r²SCAN+rVV10, optB88-vdW and RPBE are single points on those structures. optB88-vdW is close kin to rev-vdW-DF2, so their agreement shows little, and RPBE has no dispersion, so it binds large fragments too weakly. A star marks what is adsorbed. Each fragment is alone in its cell on a clean face, where a film that grows is crowded and rough. Energies are electronic, with no zero-point energy unless they say so. Against 9 binding energies of H, O and small molecules on Ru, Rh and Ir, derived from measurements, the mean absolute error was 0.33 eV (29% of the mean size) in rev-vdW-DF2, 0.49 (43%) in r²SCAN+rVV10, 0.33 (29%) in optB88-vdW and 0.29 (25%) in RPBE. In rev-vdW-DF2, all of them were too strong. RPBE's error is mostly that of NH₃ and two alkanes, which it binds too weakly or not at all. In rev-vdW-DF2, 7 differences between them of over 0.2 eV (0.61 on average) were 25% off, and 100% had the right sign. So rev-vdW-DF2 missed our pass mark (0.2 eV and 25%, with differences under 50% off and 85% right in sign). Trends between faces are barely tested. No measured case had a halogen, a precursor or a large ligand, or was on Mo or a compound."], "members": [{"member": "Ir(111)", "rev-vdW-DF2": 6.5, "r²SCAN+rVV10": 7.09, "optB88-vdW": 6.66, "RPBE": 10.07}, {"member": "Ru(0001)", "rev-vdW-DF2": 6.47, "r²SCAN+rVV10": 7.2, "optB88-vdW": 6.69, "RPBE": 10.08}], "agreement": {"margin": 0.05, "all methods but RPBE": {"on_each_member's_sign": {"agree": 2, "disagree": 0}, "on_each_pair's_order": {"agree": 0, "disagree": 0, "too_close_to_tell": 1}}, "all methods": {"on_each_member's_sign": {"agree": 2, "disagree": 0}, "on_each_pair's_order": {"agree": 0, "disagree": 0, "too_close_to_tell": 1}}, "r²SCAN+rVV10 against rev-vdW-DF2": {"on_each_member's_sign": {"agree": 2, "disagree": 0}, "on_each_pair's_order": {"agree": 0, "disagree": 0, "too_close_to_tell": 1}, "mean_difference": 0.66, "mean_absolute_difference_as_percent_of_the_mean_size": 10.2, "mean_absolute_difference_in_changes_between_members_as_percent_of_their_mean_size": null}, "optB88-vdW against rev-vdW-DF2": {"on_each_member's_sign": {"agree": 2, "disagree": 0}, "on_each_pair's_order": {"agree": 0, "disagree": 0, "too_close_to_tell": 1}, "mean_difference": 0.19, "mean_absolute_difference_as_percent_of_the_mean_size": 2.9, "mean_absolute_difference_in_changes_between_members_as_percent_of_their_mean_size": null}, "RPBE against rev-vdW-DF2": {"on_each_member's_sign": {"agree": 2, "disagree": 0}, "on_each_pair's_order": {"agree": 0, "disagree": 0, "too_close_to_tell": 1}, "mean_difference": 3.59, "mean_absolute_difference_as_percent_of_the_mean_size": 55.4, "mean_absolute_difference_in_changes_between_members_as_percent_of_their_mean_size": null}}}]}